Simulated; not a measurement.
{"title": "A matched pair for the selective deposition of Mo: MoCl₅, with BuSH as the inhibitor, on Mo(110) and on SiO₂", "precursor": "MoCl₅ [molybdenum pentachloride]", "inhibitor": "BuSH [butanethiol]", "co-reactant": "H₂ [hydrogen]", "series": ["Selective deposition: MoCl₅ [molybdenum pentachloride], after BuSH [butanethiol], on two surfaces. The first is each member in turn, and the second is amorphous SiO₂ with 4.1 OH per nm²", "Selective deposition: each precursor, after BuSH [butanethiol], on two surfaces. The first is bare Mo(110), and the second is amorphous SiO₂ with 4.1 OH per nm²", "Selective deposition: MoCl₅ [molybdenum pentachloride], after each inhibitor, on two surfaces. The first is bare Mo(110), and the second is amorphous SiO₂ with 4.1 OH per nm²", "Selective deposition: MoCl₅ [molybdenum pentachloride], after BuSH [butanethiol], on two surfaces. The first is bare Mo(110), and the second is each member in turn"], "method": "Plane-wave PAW DFT, on periodic slabs. Learned potentials quenched any glass and proposed the poses and paths, and r²SCAN+rVV10 refined the lowest, so it gives the structures, bond lengths and charges. The other functionals' energies are single points on those structures, with hybrids only where the slab has a gap. A lower pose or path may exist, and only a few sorts of first reaction were searched. On a layer those were up to three sorts at what is left of the surface, and one attack on the inhibitor.", "known_errors": "Such calculations failed our test of whether they predict a measured selectivity. A kinetic rule, which we fixed beforehand, turned their energies into a call of growth on one surface, on the other, or with no selectivity. It was right for 22 of 50 published cases (44%), where always saying “no selectivity” is right for 25. Of the 25 selective cases it got 6 and had 3 backwards, and it called 9 of the other 25 selective. Where all the functionals agreed it was right for 19 of 38. On 24 further cases it got 11, as does that same guess. This tests the slabs, the energies and that rule together, and says nothing of any one energy's accuracy. The simpler comparisons of rates that are given here weren't tested themselves, and neither they nor the methods' agreement should be read as a forecast of whether or where a film grows. Each surface is one small, ideal patch, which is taken to stay as it is. A rate is that of the most reactive site that was found, however scarce, so a face with few such sites can seem as reactive as one with many. Steps, grain boundaries, dirt, later reactions, the precursor's decomposition in the gas and the growth of nuclei are left out, so a ratio of first steps' rates isn't a film's selectivity. This method's transition states missed our check against measurements: r²SCAN+rVV10 put 18 of 19, mostly of small molecules on silicon and metals, lower against the gas than experiments do, and was off by 0.38 eV on average (76% of their mean size, or 3.7 decades in a rate at 250 °C), and rev-vdW-DF2 by 0.30 eV (59%). A second check judged r²SCAN+rVV10's mean errors by pass marks that we fixed beforehand. Its measurements are mostly of small molecules, and its desorptions mostly of weakly bound ones, near 200 K. The 55 free-energy barriers to desorption from metals were 22% off, mostly too high, which passes, but is no better than guessing one value for all (rev-vdW-DF2 was 30% off, mostly too low, and misses). Without Au and Ag r²SCAN+rVV10's error is 32%, which would miss. The 31 on bare oxides and graphite were 18% off, which passes (rev-vdW-DF2 was 29% off, and misses). The 20 prefactors of desorption were 1.5 decades off, mostly too high, which only just passes, but is no better than guessing one value for all. The 16 free-energy barriers to a first reaction on metals were 26% off, mostly too low, which misses (rev-vdW-DF2 was 26% off, mostly too low, and misses). The 14 free-energy barriers to a layer's decomposition on metals were 51% off, mostly too high, which misses, and is no better than guessing one value for all (rev-vdW-DF2 was 50% off, and misses). The worst was four times too high, in a perfect layer that left its fragments no free site, and 3 more layers gave no value. The 10 chances that a precursor reacts at a collision were 4.2 decades off, too high in 8, which misses, and is no better than guessing one value for all (rev-vdW-DF2 was 4.0 decades off, too high in 8, and misses). About half of those references are our estimates from the dose that saturates a face, whereas the calculation is for its best site. The 12 chances that H₂ or CH₄ reacts at a collision with a metal were 1.6 decades off, too high in 12, which passes (rev-vdW-DF2 was 1.0 decades off, too high in 10, and passes). The 43 full layers' densities were 27% off, which misses. On metals the outcome was right for 42 of 43 molecules that react on heating, and 18 of 27 that leave whole, which misses. Another 5 of its slowest cases hadn't ended. No rate was checked for a precursor of Mo, Ru or Hf, on a native oxide, or for any precursor on a layer. The SiO₂ slab isn't in its lowest form. The values here count from the slab as it was prepared, unless they say otherwise.", "definitions": "Energies are electronic ones, in eV, with no zero-point term. A binding energy, a top and a reaction energy count from the surface and the molecule apart, and are negative where they lie lower. A reaction's top is its highest saddle, or what stands in for one, and its products may lie higher still. Its barrier is that top above the whole molecule's bound state, as it's given. No barrier was searched between that state and the gas or a path's start, so the desorption barrier is taken as the binding's size. A reaction's values are those of the site where its path was followed, and its product may lie lower at another. A table of the fastest reaction's rates takes each method's own fastest at each temperature. But on a layer each reaction's way in from the gas was followed too, and gives the top where it's the harder step. A layer's loss counts from the intact layer, with any co-reactant apart. It's that of one of the better-held molecules, so a weaker one may go sooner, and the last ones later. A method that has no value for it is given r²SCAN+rVV10's in the fates. Those and the uptakes are a freshly dosed layer's, before any co-reactant. A star marks what is bound to the surface, and ·H a molecule or ligand that has taken up a hydrogen.", "rates": {"about": "Rates are by transition-state theory, from each named method's energies on r²SCAN+rVV10's structures, with a value for each temperature. The spread is the range of the methods' logarithms. rev-vdW-DF2 and optB88-vdW are close kin, so their agreement shows little. Gases are ideal, with their translation, rigid rotation, symmetry number and spin. Calculated vibrations are r²SCAN+rVV10's harmonic ones, of the whole molecule and of the surface's light atoms that it engages. A small imaginary one counts as real, and any under 50 cm⁻¹ is raised to that. Vibrations from the clean face are r²SCAN+rVV10's harmonic ones for the same sort of state without the inhibitor, so they leave out any entropy that crowding takes. Estimated vibrations come from a rule of ours, which turns a gas's rigid motions into soft vibrations and is fitted to calculated ones, so their prefactors are only typical ones. On 919 calculated states, most of them outside that fit, it misses the free energy's thermal part by 12% on average (about 13-fold in a rate at 280 °C), and by far more with bulky ligands, so it's shifted to match a like calculated state where there is one. Every site is taken to cover 0.2 nm², to match the calculated one, to ignore its neighbours and to trap each molecule that strikes it while it's empty. Desorption follows from that by detailed balance. “At once” marks a constant over kT/h, about 10¹³ s⁻¹, where this theory fails and no spread is given. A reaction's rate is how fast an unreacted site is converted for good, if that were its only reaction. A product can fall back until its by-product leaves, or until a further step uses it up, which is assumed to take a second. Only the time that a site spends unreacted is counted, unless a reaction's note says otherwise, so a rate can exceed that step's. A reaction with no barrier, whose product lies below the bound molecule, is taken straight from the gas, with no wait as that molecule, so its rate is an upper limit. A layer's group that leaves as a molecule counts as lost only once it's in the gas. An H atom that splits off an arriving molecule on a metal is assumed not to return. The rate includes the wait for a molecule, so it can't exceed the collisions, and methods that all reach that limit may still differ on the barrier. Tunnelling, other conformers and a weakly bound molecule's free gliding are left out, so the spread isn't the whole error. These are single steps on an ideal face, and not rates of growth.", "celsius": [250, 400, 550], "pressures_Pa": {"precursor": 10, "inhibitor": 100, "co-reactant": 100}}, "surfaces": {"Mo(110)": {"is": "bare Mo(110)", "work_function_eV": {"r²SCAN+rVV10": 4.74}}, "SiO₂": {"is": "amorphous SiO₂ with 4.1 OH per nm²", "note": "This is one patch of 1.5 nm² of one glass, whose sites differ from each other and from other patches'. It has strained small rings, and hollows about 5 Å deep.", "slab's_band_edges_from_the_vacuum_eV": {"r²SCAN+rVV10": {"highest_filled": -8.15, "lowest_empty": -1.93}, "HSE06-D3(BJ)": {"highest_filled": -9.09, "lowest_empty": -1.75}}}}, "precursor_on_the_clean_surfaces": {"Mo(110)": {"cell": "1.12 nm², 64 atoms before the gas, 3×3 k-points and 510 eV", "doubts": ["Some of these results are doubtful; see the notes after them."], "whole_molecule": {"held_by": "4 bonds between its Mo and the face's Mo and 8 bonds between its Cl and the face's Mo", "shortest_distances_Å": {"its Mo to the face's Mo": 2.58, "its Cl to the face's Mo": 2.41}, "its_most_stretched_bond": "Mo–Cl, by 16%", "bader_charge_of_the_bound_molecule_e": -1.8, "binding_energy_eV": {"r²SCAN+rVV10": -6.78, "rev-vdW-DF2": -6.31, "optB88-vdW": -6.23, "spread": "0.55 eV (8%)"}, "vibrations": "calculated", "desorption": {"log10_prefactor_per_second_at_400_C": 17.4, "log10_rate_constant_per_second": {"r²SCAN+rVV10": [-46.6, -32.3, -23.3], "rev-vdW-DF2": [-42.0, -28.8, -20.4], "optB88-vdW": [-41.3, -28.2, -19.9], "spread": [5.3, 4.1, 3.4]}}}, "fastest_reaction_by_r²SCAN+rVV10_at_400_C": {"equation": "MoCl₅ → MoCl₄* + Cl*", "doubts": ["Some of these results are doubtful; see the notes after them."], "sort": "scission of its Mo–Cl bond", "bader_charge_of_the_gas's_atoms_at_its_end_e": -2.19, "reaction_energy_eV": {"r²SCAN+rVV10": -7.56, "rev-vdW-DF2": -6.98, "optB88-vdW": -6.85, "spread": "0.71 eV (9%)"}, "vibrations": "calculated", "notes_on_the_results": {"doubts": ["No barrier was found on the path to its product, so its rate is an upper limit."]}}, "notes_on_the_results": {"doubts": ["The search for poses also met a reacted state (MoCl₅ → MoCl₃* + Cl* + Cl*) at about -7.7 eV in r²SCAN+rVV10, below the bound molecule and every product on the surface that is given. No path to it is given, so the molecule may be held more firmly than these values and rates suggest."]}}, "SiO₂": {"cell": "1.45 nm², 101 atoms before the gas, 1×1 k-points and 540 eV", "whole_molecule": {"held_by": "1 bond between its Mo and the face's O and 1 hydrogen bond between its Cl and the face's H", "shortest_distances_Å": {"its Mo to the face's O": 2.28, "its Cl to the face's H": 2.11}, "bader_charge_of_the_bound_molecule_e": -0.04, "binding_energy_eV": {"r²SCAN+rVV10": -1.08, "rev-vdW-DF2": -0.9, "optB88-vdW": -1.18, "HSE06-D3(BJ)": -1.15, "spread": "0.28 eV (26%)"}, "vibrations": "calculated", "desorption": {"log10_prefactor_per_second_at_400_C": 17.6, "log10_rate_constant_per_second": {"r²SCAN+rVV10": [8.3, 10.4, 11.7], "rev-vdW-DF2": [10.0, 11.7, 12.8], "optB88-vdW": [7.4, 9.7, 11.1], "HSE06-D3(BJ)": [7.6, 9.9, 11.3], "spread": [2.6, 2.0, 1.7]}}}, "fastest_reaction_by_r²SCAN+rVV10_at_400_C": {"equation": "O–H* + MoCl₅ → O–MoCl₄* + HCl", "doubts": ["Some of these results are doubtful; see the notes after them."], "sort": "exchange of its Cl with the face's O–H", "lengths_at_its_top_Å": {"O–H, parting": 1.83, "H–Cl, forming": 1.31, "Mo–O, forming": 1.96}, "reaction_energy_with_the_by_product_in_the_gas_eV": {"r²SCAN+rVV10": -0.2, "rev-vdW-DF2": -0.15, "optB88-vdW": -0.4, "HSE06-D3(BJ)": -0.35, "spread": "0.25 eV (125%)"}, "the_same_with_the_product_settled_to_a_lower_form_which_the_rates_do_not_use_eV": {"r²SCAN+rVV10": -0.67, "rev-vdW-DF2": -0.5, "optB88-vdW": -0.65, "HSE06-D3(BJ)": -0.72, "spread": "0.22 eV (33%)"}, "desorption_barrier_of_the_by_product_eV": {"r²SCAN+rVV10": 0.34, "rev-vdW-DF2": 0.31, "optB88-vdW": 0.4, "HSE06-D3(BJ)": 0.37, "spread": "0.09 eV (26%)"}, "vibrations": "calculated", "log10_prefactor_per_second_at_400_C": 13.3, "notes_on_the_results": {"doubts": ["Another proposed path, which might be lower, came to nothing in DFT."]}}, "other_reactions": [{"equation": "MoCl₅ → MoCl₄* + Cl*", "no_result": "DFT followed it, but its top, its product or its rate was unsound, so its values are left out. As calculated it wasn't clearly faster than those that are given, though it might be."}]}}, "inhibitor_on_the_clean_surfaces": {"Mo(110)": {"cell": "1.12 nm², 64 atoms before the gas, 3×3 k-points and 510 eV", "whole_molecule": {"held_by": "2 bonds between its S and the face's Mo", "shortest_distances_Å": {"its S to the face's Mo": 2.42}, "bader_charge_of_the_bound_molecule_e": -0.24, "binding_energy_eV": {"r²SCAN+rVV10": -2.05, "rev-vdW-DF2": -1.85, "optB88-vdW": -1.84, "spread": "0.21 eV (10%)"}, "vibrations": "calculated", "desorption": {"log10_prefactor_per_second_at_400_C": 17.8, "log10_rate_constant_per_second": {"r²SCAN+rVV10": [-0.9, 3.3, 5.9], "rev-vdW-DF2": [1.0, 4.8, 7.1], "optB88-vdW": [1.1, 4.9, 7.2], "spread": [2.0, 1.6, 1.3]}}}, "fastest_reaction_by_r²SCAN+rVV10_at_400_C": {"equation": "BuSH → C₄H₉S* + H*", "sort": "a reaction in which its S–H bond parts", "lengths_at_its_top_Å": {"S–H, parting": 1.41}, "bader_charge_of_the_gas's_atoms_at_its_end_e": -1.1, "vibrations": "calculated and estimated", "log10_prefactor_per_second_at_400_C": 12.4}, "other_reactions": [{"equation": "BuSH → SBu* + H*, by S–H scission"}, {"equation": "BuSH → C₄H₉S* + H*, by C–H scission"}]}, "SiO₂": {"cell": "1.45 nm², 101 atoms before the gas, 1×1 k-points and 540 eV", "whole_molecule": {"held_by": "2 hydrogen bonds between its S and the face's H", "shortest_distances_Å": {"its S to the face's H": 2.17}, "bader_charge_of_the_bound_molecule_e": 0.09, "binding_energy_eV": {"r²SCAN+rVV10": -0.94, "rev-vdW-DF2": -0.9, "optB88-vdW": -1.14, "HSE06-D3(BJ)": -1.03, "ωB97M-V": -0.94, "spread": "0.24 eV (26%)"}, "vibrations": "calculated", "desorption": {"log10_prefactor_per_second_at_400_C": 17.2, "log10_rate_constant_per_second": {"r²SCAN+rVV10": [9.5, 11.2, 12.3], "rev-vdW-DF2": [9.9, 11.6, 12.6], "optB88-vdW": [7.5, 9.7, 11.1], "HSE06-D3(BJ)": [8.6, 10.6, 11.8], "ωB97M-V": [9.5, 11.3, 12.3], "spread": [2.4, 1.9, 1.5]}}}, "fastest_reaction_by_r²SCAN+rVV10_at_400_C": {"equation": "OH* + BuSH → SBu* + H₂O", "sort": "condensation of its S–H with the face's O–H group", "lengths_at_its_top_Å": {"S–H, parting": 1.68, "Si–O, parting": 1.74, "H–O, forming": 1.16, "Si–S, forming": 2.47}, "desorption_barrier_of_the_by_product_eV": {"r²SCAN+rVV10": 0.2, "rev-vdW-DF2": 0.06, "optB88-vdW": 0.13, "HSE06-D3(BJ)": 0.06, "ωB97M-V": 0.17, "spread": "0.14 eV (70%)"}, "vibrations": "calculated", "log10_prefactor_per_second_at_400_C": 11.9}, "other_reactions": [{"equation": "BuSH → SBu* + H*, by S–H scission, opening one of the face's Si–O bonds", "notes_on_the_results": {"doubts": ["At 400 °C its product mostly falls back.", "A path with a saddle 0.12 eV lower was passed over, for its poorer product or its other stages."]}}]}}, "inhibitor_layers": {"Mo(110)": {"form": "a layer of C₄H₉S from BuSH, held by S–Mo bonds (BuSH → C₄H₉S* + ½ H₂)", "molecules_in_the_cell": 9, "molecules_per_nm2": 5.9, "height_Å": 7.8, "bonds_to_the_face": {"S–Mo": {"for_each_molecule": 3.0, "mean_Å": 2.52}}, "share_of_the_face_hidden_from_above": 1.0, "widest_opening_from_above_Å": 0.0, "widest_opening_with_one_missing_Å": 0.5, "energy_of_adding_the_first_eV": {"r²SCAN+rVV10": -3.02, "rev-vdW-DF2": -2.81, "optB88-vdW": -2.8, "spread": "0.22 eV (7%)"}, "loss_by_heat": {"equation": "C₄H₉S* → C₄H₉* + S*", "doubts": ["Some of these results are doubtful; see the notes after them."], "reaction_energy_eV": {"r²SCAN+rVV10": -0.21, "rev-vdW-DF2": -0.24, "optB88-vdW": -0.14, "spread": "0.10 eV (48%)"}, "vibrations": "calculated and estimated", "notes_on_the_results": {"doubts": ["By r²SCAN+rVV10 at 400 °C its product mostly falls back, so its rate of crossing is an upper limit on its decomposing by this path.", "In C₄H₉S* → C₄H₉* + S* nothing was followed to the gas. Its products were reached by no joined path, and may still lie far above their lowest places. So the molecule may decompose nearly as fast as it crosses that top.", "Its reaction energy is that of a lower form of the product, to which no way was calculated.", "The layer is crowded, in that its weakest molecule gains 0.7 eV less than a lone one in r²SCAN+rVV10. Any one molecule's loss can relieve that, so a fast loss may only thin the layer."]}}, "loss_by_H₂": {"equation": "C₄H₉S* + H₂ → BuSH + H*", "doubts": ["Some of these results are doubtful; see the notes after them."], "reaction_energy_with_the_by_product_in_the_gas_eV": {"r²SCAN+rVV10": 1.88, "rev-vdW-DF2": 1.78, "optB88-vdW": 2.0, "spread": "0.22 eV (12%)"}, "vibrations": "calculated", "log10_rate_per_molecule_per_second": {"r²SCAN+rVV10": [-10.2, -4.6, -2.1], "rev-vdW-DF2": [-7.8, -3.8, -1.6], "optB88-vdW": [-9.7, -5.4, -2.9], "spread": [2.4, 1.6, 1.3]}, "notes_on_the_results": {"doubts": ["Its saddle is that of one stage of the reaction, and wasn't joined to the reactants and the product, so a higher one may lie on the way.", "The saddle relaxes back to a split H₂, whose energy is known only in r²SCAN+rVV10. The other methods' rates shift that by their median difference in 35 like losses on this face.", "This is of H₂'s binding. No bound state of the whole molecule was found.", "The layer is crowded, in that its weakest molecule gains 0.7 eV less than a lone one in r²SCAN+rVV10. Any one molecule's loss can relieve that, so a fast loss may only thin the layer."]}}}, "SiO₂": {"form": "a layer of C₄H₉S from BuSH, held by S–Si bonds, in place of some of the face's OH (BuSH + OH* → C₄H₉S* + H₂O)", "molecules_in_the_cell": 5, "molecules_per_nm2": 3.4, "height_Å": 3.5, "bonds_to_the_face": {"S–Si": {"for_each_molecule": 1.0, "mean_Å": 2.11}}, "share_of_the_face_hidden_from_above": 0.94, "widest_opening_from_above_Å": 1.6, "widest_opening_with_one_missing_Å": 2.4, "face's_protons_left_in_the_cell": {"O–H": 1}, "energy_of_adding_the_first_eV": {"r²SCAN+rVV10": 0.24, "rev-vdW-DF2": 0.19, "optB88-vdW": 0.06, "HSE06-D3(BJ)": 0.06, "ωB97M-V": 0.2, "spread": "0.18 eV (75%)"}, "notes_on_the_results": {"doubts": ["By r²SCAN+rVV10 this form wouldn't be taken up in 100 s at 100 Pa and then stay for a second, between 100 and 300 °C, so the layer may not form.", "At 200 °C, with the inhibitor at 100 Pa and what it gives off at 0.1 Pa, this layer's free energy is about 1.7 eV a cell above that of the clean face, by r²SCAN+rVV10 and a lone molecule's thermal terms. So it would fill only with more of the inhibitor, or less of that gas."]}}}, "precursor_on_a_full_layer": {"Mo(110)": {"note": "These take the layer as given, though r²SCAN+rVV10 doesn't show it to stay at 250 or 400 or 550 °C.", "cell": "1.54 nm², with 214 atoms in the slab and its layer, 2×2 k-points and a cutoff of 510 eV", "doubts": ["Some of these results are doubtful; see the notes after them."], "whole_molecule": {"held_by": "the charge that it has traded with the surface, with no bond or hydrogen bond, going by distances", "shortest_distances_Å": {"its Mo to an inhibitor's H": 2.75}, "height_of_its_Mo_above_the_undisturbed_layer's_highest_heavy_atom_Å": 2.9, "bader_charge_of_the_bound_molecule_e": -0.74, "binding_energy_eV": {"r²SCAN+rVV10": -1.75, "rev-vdW-DF2": -1.33, "optB88-vdW": -1.53, "spread": "0.42 eV (24%)"}, "vibrations": "estimated", "desorption": {"log10_prefactor_per_second_at_400_C": 16.8, "log10_rate_constant_per_second": {"r²SCAN+rVV10": [1.4, 4.8, 7.0], "rev-vdW-DF2": [5.4, 8.0, 9.6], "optB88-vdW": [3.5, 6.5, 8.4], "spread": [4.0, 3.2, 2.6]}}}, "notes_on_the_results": {"doubts": ["The whole precursor binds more strongly once it has entered between the inhibitors, which is listed as a reaction.", "The bound precursor is partly or wholly an ion, with no bond to the face or the layer. Such ions repel, so this binding holds only for about one to a cell, and doesn't show that they would fill the sites. No hybrid checked that transfer of charge, which semilocal functionals tend to overstate."]}}, "SiO₂": "It wasn't calculated, since this layer isn't shown to stay at any of these temperatures, by any of the methods."}, "precursor_on_a_layer_with_one_molecule_missing": {"Mo(110)": {"note": "These take the layer as given, though r²SCAN+rVV10 doesn't show it to stay at 250 or 400 or 550 °C.", "cell": "1.54 nm², with 200 atoms in the slab and its layer, 2×2 k-points and a cutoff of 510 eV", "doubts": ["Some of these results are doubtful; see the notes after them."], "not_searched": ["The products of scission of its Mo–Cl bond didn't keep their bonds as DFT relaxed them."], "whole_molecule": {"held_by": "the charge that it has traded with the surface, with no bond or hydrogen bond, going by distances", "shortest_distances_Å": {"its Cl to an inhibitor's H": 2.59}, "height_of_its_Mo_above_the_undisturbed_layer's_highest_heavy_atom_Å": 1.5, "bader_charge_of_the_bound_molecule_e": -0.89, "binding_energy_eV": {"r²SCAN+rVV10": -2.23, "rev-vdW-DF2": -1.7, "optB88-vdW": -1.92, "spread": "0.53 eV (24%)"}, "vibrations": "estimated", "desorption": {"log10_prefactor_per_second_at_400_C": 16.8, "log10_rate_constant_per_second": {"r²SCAN+rVV10": [-3.3, 1.2, 4.1], "rev-vdW-DF2": [1.8, 5.2, 7.3], "optB88-vdW": [-0.2, 3.6, 6.0], "spread": [5.1, 4.0, 3.2]}}}, "fastest_reaction_by_r²SCAN+rVV10_at_400_C": {"doubts": ["Some of these results are doubtful; see the notes after them."], "sort": "an attack at the S that anchors the inhibitor, with a ligand going to the face's Mo", "reaction_energy_eV": {"r²SCAN+rVV10": -4.33, "rev-vdW-DF2": -4.27, "optB88-vdW": -4.29, "spread": "0.06 eV (1%)"}, "vibrations": "estimated", "log10_prefactor_per_second_at_400_C": 12.2, "notes_on_the_results": {"doubts": ["A constrained structure stands in for its transition state, so its rate is rough.", "Its top is a structure with the whole precursor held where its way in between the inhibitors was hardest in the learned potential. That top, and so the barrier, are those of getting in between the inhibitors, and not of the change in bonds.", "The surface without what leaves was built afresh from the undisturbed layer, which gave a lower form than the search's own. No path to that form was searched.", "Other bonds changed too, or an inhibitor was pushed up, and the energies include that."]}}, "notes_on_the_results": {"doubts": ["The whole precursor binds more strongly once it has entered between the inhibitors, which is listed as a reaction.", "The bound precursor is partly or wholly an ion, with no bond to the face or the layer. Such ions repel, so this binding holds only for about one to a cell, and doesn't show that they would fill the sites. No hybrid checked that transfer of charge, which semilocal functionals tend to overstate."]}}, "SiO₂": "It wasn't calculated, since this layer isn't shown to stay at any of these temperatures, by any of the methods."}, "comparison": {"about": "These are calculated steps on ideal slabs, and no forecast of whether or where a film grows, even where the methods agree. A rule that we built on such steps called 22 of 50 published cases of selective deposition rightly (44%), where always saying “no selectivity” gets 25. What follows comes from the same states as the rates above. The precursor's uptake is how often an empty site gains it for at least a second. Where the bound molecule stays that long, every collision is assumed to count, less any that a calculated saddle before that state turns back. Otherwise it's the collisions times the chance of its likeliest reaction that leaves its central atom there. It has a range where a product can fall back or carry that atom off, or where the whole molecule, if it ignored its neighbours, would fill most sites but leaves within a second, as the further step that uses that state up takes a second or no time. Where r²SCAN+rVV10 has a by-product leave within that second, its calculated exit is the further step, and gives no range. By our own criterion the inhibitor stays where a lone molecule takes the layer's form within 100 s at 100 Pa, and then can't return to the gas within a second. A form that loses an H to a metal, or an acidic one to a bare metallic nitride's N or a metal's adsorbed O (whose hop to the metal is assumed), stays instead unless it's over 0.2 eV uphill in free energy, with that H adsorbed or gone as H₂ at 0.1 Pa, and always where we lack the H's energy. The layer is then taken to be complete, unless heat removes one of its molecules, or takes one over the top of a scission on a metal (other than a β hydrogen's), within a second, which may only thin it, and the precursor then has no rate. Nor has it where a form that wouldn't last crosses such a top, or loses one of two fragments other than H, sooner than it returns to the gas. Otherwise, where no form stays the surface is taken to be clean, though a few molecules may still break there, and where only another form does, whose layer wasn't calculated, the precursor has no rate. A layer is full by our own cut-off on what a further molecule gains, and a missing molecule's site is as it was before the inhibitor came. Further bonds, cross-links and reactions of a molecule's leftover ligands are left out, and only a few sorts of loss were searched. A form that has given off a by-product is assumed not to return, though on a hydroxylated oxide it might, by taking a neighbouring OH's proton.", "the_inhibitor's_fate": {"Mo(110)": {"r²SCAN+rVV10": ["thins or decomposes", "thins or decomposes", "thins or decomposes"], "rev-vdW-DF2": ["thins or decomposes", "thins or decomposes", "thins or decomposes"], "optB88-vdW": ["thins or decomposes", "thins or decomposes", "thins or decomposes"]}, "SiO₂": {"r²SCAN+rVV10": ["reacts too slowly to stay", "reacts too slowly to stay", "reacts too slowly to stay"], "rev-vdW-DF2": ["reacts too slowly to stay", "reacts too slowly to stay", "reacts too slowly to stay"], "optB88-vdW": ["reacts too slowly to stay", "reacts too slowly to stay", "reacts too slowly to stay"], "HSE06-D3(BJ)": ["reacts too slowly to stay", "reacts too slowly to stay", "reacts too slowly to stay"], "ωB97M-V": ["reacts too slowly to stay", "reacts too slowly to stay", "reacts too slowly to stay"]}}, "log10_of_the_precursor's_uptake_on_Mo(110)_over_that_on_SiO₂": {"without the inhibitor": {"r²SCAN+rVV10": [1.0, 1.8, 2.2], "rev-vdW-DF2": [2.0, 2.5, 2.8], "optB88-vdW": [0.0, 0.4, 1.0], "spread": [2.0, 2.1, 1.8]}}, "at_400_C": {"without the inhibitor": "By r²SCAN+rVV10, on Mo(110) the precursor binds by 6.8 eV and stays, and is assumed to be taken up at every collision, which is an upper limit, as any barrier on its way in is left out. On SiO₂ the precursor is taken up by reacting (O–H* + MoCl₅ → O–MoCl₄* + HCl), at about 10^2 s⁻¹. On SiO₂ that reaction may have an easier way than the one that is given, so the rate may be too low. Its calculated uptake is at least tenfold faster on Mo(110) by r²SCAN+rVV10 and rev-vdW-DF2, but within tenfold on the two by optB88-vdW. It's over 1 s⁻¹ on both by all 3 methods."}}, "run_times": {"about": "Measured hours of all the calculations that this pair draws on, most of which other records share. A card is a GPU.", "programs": ["dft", "dft", "PET-MAD-S 1.6.0", "simple-dftd3 1.7"], "r²SCAN+rVV10": {"core_hours": 1891.32}, "rev-vdW-DF2": {"core_hours": 299.97}, "optB88-vdW": {"core_hours": 254.16}, "HSE06-D3(BJ)": {"core_hours": 1.54, "card_hours": 0.15}, "ωB97M-V": {"core_hours": 0.53, "card_hours": 0.15}, "searches, and other runs": {"core_hours": 631.24, "card_hours": 0.22}}}